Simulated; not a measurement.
{"formula": "MnPd15Au4", "space_group": "P4/mmm", "property": "Bader charges", "method": {"name": "r²SCAN, with Bader's analysis of the density", "program": "our DFT code", "known_error": "In our tests on over 100 crystals, our DFT code's and VASP's mean charges of an element differed by 0.01 e in the median, and by about 0.3 e at most, in perchlorates, where our DFT code's match a calculation with all the electrons."}, "notes": ["Sites are numbered by element in the order of the structure's list, and are given only where an element's atoms differ by 0.05 e or more.", "A Bader charge is not an oxidation state: in a salt it's usually smaller, and in an alloy it also counts how the atoms share the space.", "Our own script averages the atoms' charges, and gives any maximum of the density on a bond between two like atoms of a non-metal or metalloid to those atoms.", "Electrons between the atoms, as in an electride, count as an atom's unless the density has a maximum there.", "The values leave out spin–orbit coupling.", "The remaining notes are on the crystal's structure and ground state.", "r²SCAN can give a metal moments that are too large, or that the real one lacks, and can choose the wrong order."], "structure": {"cell": {"a": 3.944, "c": 19.822}, "sites": [["Mn", "1a", 0, 0, 0], ["Pd", "1c", 0.5, 0.5, 0], ["Pd", "2e", 0, 0.5, 0.5], ["Pd", "2h", 0.5, 0.5, 0.1969], ["Pd", "2h", 0.5, 0.5, 0.3997], ["Pd", "4i", 0, 0.5, 0.096], ["Pd", "4i", 0, 0.5, 0.2985], ["Au", "2g", 0, 0, 0.1978], ["Au", "2g", 0, 0, 0.399]], "relaxed_in": "r²SCAN", "starting_structure": "a calculated one from the Alexandria database"}, "values": {"mean_charges_e": {"Mn": 0.98, "Pd": -0.02, "Au": -0.16}, "charges_of_unlike_sites_e": {"Pd1": -0.25, "Pd2": 0.05, "Pd3": 0.03, "Pd4": 0.05, "Pd5": -0.14, "Pd6": 0.05}, "mean_basin_volumes_Å3": {"Mn": 10.8, "Pd": 15.3, "Au": 17.2}}, "ground_state": {"method": "r²SCAN", "program": "our DFT code", "energy_above_hull_meV_per_atom": 0, "magnetic_order": "ferromagnetic"}, "run_times": {"this_property": ["Our DFT code, r²SCAN single point with Bader charges (20 atoms, 676 k-points, spin-polarised): 3.2 min on 16 vCPUs (Intel Xeon)."]}}